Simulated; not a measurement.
{"formula": "Cs3AuSe2", "space_group": "R-3c", "property": "band gap under pressure", "method": {"name": "r²SCAN+rVV10, from cells of slightly less and more volume with the shape and atoms relaxed, at 0 K", "program": "dft", "known_error": "In our tests of r²SCAN on nine mostly stiff crystals without moments, the gap's dE/d ln V was on average 1.0 eV from the measured one and its dE/dP 7 meV per GPa, though a soft crystal's error per GPa can be many times that."}, "notes": ["The slopes leave out spin–orbit coupling, which can change them.", "The remaining notes are on the crystal's structure and ground state.", "The gap in r²SCAN+rVV10 is typically 20 to 30% too narrow, by our tests.", "With spin–orbit coupling a gap in r²SCAN+rVV10 is usually too narrow, so it needn't be nearer the real one than the gap without."], "values": {"gap_slope_with_pressure_meV_per_GPa": 107, "gap_slope_with_log_volume_eV": -1.81, "least_direct_gap_slope_with_log_volume_eV": -1.81, "hydrostatic_bulk_modulus_GPa": 16.9}, "structure": {"cell": {"a": 9.743, "c": 18.889}, "sites": [["Cs", "18e", 0.2891, 0, 0.25], ["Au", "6b", 0, 0, 0], ["Se", "12c", 0, 0, 0.1287]], "relaxed_in": "r²SCAN+rVV10", "starting_structure": "a calculated one, made by putting other elements into a structure from the Materials Project or the Crystallography Open Database and relaxing it with the learned potential PET-OMat"}, "ground_state": {"method": "r²SCAN+rVV10", "program": "dft", "energy_above_hull_meV_per_atom": 0, "band_gap_eV": 2.26, "band_gap_with_spin_orbit_eV": 2.13, "magnetic_order": "none"}, "notes_on_the_results": {"notes": ["With 2% less and more volume (steps of 0.02 in ln V), and the shape and atoms relaxed, the pressure changes by +0.35 and −0.32 GPa, which is a bulk modulus of 16.9 GPa. Each 1% of volume changes a by 0.32% and c by 0.36%.", "The r²SCAN+rVV10 gap changes by +36 meV when squeezed and by −37 meV when stretched, so dE/d ln V is −1.81 eV and dE/dP is 107.1 meV per GPa.", "The gap stays direct, so the least direct gap has nearly the same slope."]}, "run_times": {"this_property": ["r²SCAN+rVV10 relaxation in a fixed cell, 5 runs (12 atoms, 80 k-points): from 5 s (1 step) to 18 s (4 steps) on 16 vCPUs, summing to 50 s.", "r²SCAN+rVV10 single point with band energies, 3 runs (12 atoms, 3×3×3 k-mesh, bands at 24 k-points): 9 to 11 s each on 16 vCPUs (Intel Xeon), summing to 31 s.", "Together these used 22 vCPU-minutes."]}}